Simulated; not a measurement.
{"formula": "LiSr4B3N6", "space_group": "Im-3m", "property": "orbital make-up of the electronic states", "method": {"name": "r²SCAN, with Löwdin's projections of the states", "program": "our DFT code", "known_error": "In our tests on 61 crystals, our DFT code and VASP agreed within 0.05 eV on a centre and 1 point on a share nine times in ten, but another choice of orbitals often changes a share by 10 to 60% of itself, and typically moves a centre by 0.1 eV, or by 0.3 for an early metal's d and 0.7 for a metal's p."}, "notes": ["Our DFT code projects the states on free atoms' orbitals, made orthogonal by Löwdin's method, and our own script averages over energy, so counts and shares are approximate.", "A shell's centre is the mean energy of the middle 80% of its filled states, over all its element's atoms, and its marks are the means around their 10% and 90% points. Its count includes its share of the bonds, so a formally empty shell has one too.", "What a shell has below the lowest energy that is counted, as in the 2s bands of N, O and F, is left out, so its count can be short.", "Energies are from the valence-band top, and states are counted down to −12 eV. A shell may have gaps between its marks, so its centre is a mean and needn't be a level. Weight in a distant band can pull a mark far out, and the centre too.", "The shares of the highest filled and the lowest empty state are means over any states that are degenerate with them. Those within 0.3 eV can differ, since a flatter band nearby can outweigh that state.", "The empty d shell of Sr is projected on for the shares, and not for the counts.", "The d shell of Sr is wide enough to take in part of the neighbours' states, so its weight in the filled states can be too high.", "The remaining notes are on the crystal's structure and ground state.", "The gap in r²SCAN is typically 20 to 30% too narrow, by our tests."], "caution": "Some of these results are doubtful; see the notes after them.", "values": {"filled_shells": {"B 2p": {"electrons_per_atom": 1.6, "centre_eV": -3.14, "lower_mark_eV": -3.8, "upper_mark_eV": -2.6}, "N 2p": {"electrons_per_atom": 4.4, "centre_eV": -2.27, "lower_mark_eV": -4.1, "upper_mark_eV": -0.6}}, "shares_within_0.3_eV_of_the_valence_band_top_percent": {"N 2p": 92, "Sr 4d": 4, "B 2p": 1, "the rest": 3}, "shares_within_0.3_eV_of_the_conduction_band_bottom_percent": {"Sr 4d": 20, "N 2p": 9, "the rest": 71}, "shares_of_the_highest_filled_state_percent": {"N 2p": 97, "the rest": 3}, "shares_of_the_lowest_empty_state_percent": {"Sr 4d": 19, "N 2p": 7, "the rest": 74}}, "structure": {"cell": {"a": 7.445}, "sites": [["Li", "2a", 0, 0, 0], ["Sr", "8c", 0.25, 0.25, 0.25], ["B", "6b", 0, 0.5, 0.5], ["N", "12e", 0.3198, 0, 0]], "relaxed_in": "r²SCAN", "starting_structure": "a measured one from the Crystallography Open Database"}, "ground_state": {"method": "r²SCAN", "program": "our DFT code", "energy_above_hull_meV_per_atom": 0, "magnetic_order": "none"}, "notes_on_the_results": {"notes": ["The rest of the states lies in shells that aren't named, such as most elements' outer s, or in no orbital, as between the atoms. At the conduction-band bottom it is so large that the named shells are a poor description. Most metals' empty p shells aren't projected on, so their neighbours' counts and shares take in part of that weight."]}, "run_times": {"this_property": ["Our DFT code, r²SCAN single point with density of states, 2 runs (14 atoms, 5×5×5 k-mesh, 11×11×11 k-mesh for the density of states): 7 s each on 16 vCPUs (AMD EPYC).", "Of these, the runs added for the analysis of the shells (methods run: r²SCAN) used 1.9 vCPU-minutes.", "Of these, the runs added for the analysis of the band edges (methods run: r²SCAN) used 1.9 vCPU-minutes.", "A calculation may also rest on runs that weren't added for it."]}}